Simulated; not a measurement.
{"formula": "Cu2P7", "space_group": "C2/m", "property": "vacancy", "of": {"defect": "Cu vacancy", "site": ["Cu", "4i", 0.3809, 0, 0.2061], "charge": 0}, "method": {"name": "r²SCAN supercell, relaxed in a fixed cell", "program": "dft", "known_error": "In 25 pure metals the vacancy's energy was 0.3 eV from the measured one on average and up to 1.1 eV off, and five vacancies other than O's in compounds with a gap were 0.2 to 1.1 eV too low; no alloy or metallic compound was checked, and of magnetic compounds only two oxides, whose O vacancies were 0.3 and 0.9 eV too high."}, "notes": ["It is in a supercell of 108 atoms that repeats every 12.6 Å.", "In the compound the chemical potential of Cu is at most its element's, and wherever it is lower, the vacancy costs less by as much.", "This functional tends to spread holes that may really be localised, with a distortion and a deep level, and no starting structure was made to localise a single one.", "Only the neutral defect was calculated, though in a crystal with a gap a charged one may cost less.", "An element's sites are numbered in the order in which the structure lists them."], "caution": "Some of these results are doubtful; see the notes after them.", "values": {"formation_energy_with_its_atom_put_in_its_element_eV": 1.14, "the_same_with_no_atom_moved_eV": 1.31, "element_as": "fcc Cu (space group Fm-3m)", "change_of_net_moment_muB": null}, "structure": {"cell": {"a": 12.646, "b": 7.243, "c": 14.646, "beta": 107.51}, "sites": [["Cu", "4i", 0.0337, 0, 0.3557], ["Cu", "4i", 0.1562, 0, 0.9669], ["Cu", "4i", 0.2813, 0, 0.5732], ["Cu", "4i", 0.3809, 0, 0.2061], ["P", "4i", 0.1042, 0, 0.796], ["P", "4i", 0.2233, 0, 0.4074], ["P", "4i", 0.3462, 0, 0.0442], ["P", "4i", 0.472, 0, 0.6445], ["P", "8j", 0.0192, 0.2538, 0.5781], ["P", "8j", 0.0924, 0.2646, 0.0181], ["P", "8j", 0.1195, 0.3425, 0.1692], ["P", "8j", 0.2017, 0.2422, 0.6225], ["P", "8j", 0.2053, 0.2346, 0.7758]], "relaxed_in": "r²SCAN", "starting_structure": "a calculated one from the Materials Project"}, "ground_state": {"method": "r²SCAN", "program": "dft", "energy_above_hull_meV_per_atom": 0, "magnetic_order": "none"}, "notes_on_the_results": {"notes": ["Of the sites that DFT relaxed, the cheapest is Cu4.", "Relaxing moves the nearest atoms: 4 P by between 0.09 Å inwards and 0.12 Å outwards.", "It has no moment in this cell, where both spins share an odd number of electrons equally, though a lone vacancy would have at least one unpaired. The crystal's gap in r²SCAN is 0.80 eV, and the vacancy leaves 1.0 holes in the valence band or near it. Electrons or holes crowd the band of so small a cell, and an estimate of that, 0.17 eV, has been taken off the energy. Even so, the vacancy's energy can lie 0.5 eV from a lone one's.", "A learned potential (PET-OMat) gave DFT its first guesses, and found no other low minimum by pushing the atoms around this vacancy. 12 further starting structures for DFT, on three of the sites, had a new bond between two of the vacancy's anions. Those gave no clearly lower form. Also relaxed: Cu1, 0.21 eV higher (its largest move is P's 0.08 Å); Cu2, 0.24 eV higher (its largest move is P's 0.11 Å); Cu3, 0.43 eV higher (its largest move is P's 0.09 Å).", "The remaining notes are on the crystal's structure and ground state.", "At its size, the gap in r²SCAN is typically 20 to 40% too narrow, by our tests, and can be under half the real one."]}, "run_times": {"this_property": ["The learned potential PET-OMat, relaxations of a supercell with a vacancy (107 atoms, 4 defect positions): 1.8 min on 16 vCPUs (AMD EPYC).", "r²SCAN relaxation in a fixed cell, 17 runs (9 k-points): from 38 s (107 atoms, 5 steps) to 3.1 min (107 atoms, 7 steps) on 16 vCPUs, summing to 30 min.", "r²SCAN single point, 39 runs: from 24 s (107 atoms, 9 k-points) to 3.0 min (107 atoms, 3×3×3 k-mesh) on 16 vCPUs, summing to 68 min.", "Together these used 27 vCPU-hours.", "Its runs, timed or not, include those on the perfect crystal, but not any shared ones behind its element's energy."]}}